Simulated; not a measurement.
{"formula": "ScZr2", "space_group": "C2/m", "property": "electric field gradients and quadrupole couplings", "method": {"name": "r²SCAN", "program": "dft", "known_error": "In our tests on 74 crystals, 83 quadrupole couplings of various elements lay typically 10% from the measured ones, and within 25% four times in five, though small ones can be far off."}, "notes": ["The gradients are for atoms at rest. Vzz is the tensor's principal value of largest size. A coupling is the size of eQVzz/h, for the isotope's tabulated quadrupole moment Q (Stone, IAEA, INDC(NDS)-0833, 2021). A site's number counts its element's sites in the structure's order."], "caution": "Some of these results are doubtful; see the notes after them.", "structure": {"cell": {"a": 11.665, "b": 3.247, "c": 7.716, "beta": 102.99}, "sites": [["Sc", "4i", 0.1355, 0, 0.0211], ["Zr", "4i", 0.1912, 0, 0.6365], ["Zr", "4i", 0.4676, 0, 0.6916]], "relaxed_in": "r²SCAN", "starting_structure": "a calculated one from the Alexandria database"}, "values": {"sites": {"Sc": {"Vzz_1e21_V_per_m2": 2.42, "asymmetry": 0.74, "Vzz_axis": "at 31° to its shortest bond (to Sc)", "isotope": "45Sc", "quadrupole_coupling_size_MHz": 12.9, "highest_NQR_line_MHz": 2.6}, "Zr1": {"Vzz_1e21_V_per_m2": 4.56, "asymmetry": 0.78, "isotope": "91Zr", "quadrupole_coupling_size_MHz": 19.4, "highest_NQR_line_MHz": 5.32}, "Zr2": {"Vzz_1e21_V_per_m2": 5.54, "asymmetry": 0.1, "isotope": "91Zr", "quadrupole_coupling_size_MHz": 23.6, "highest_NQR_line_MHz": 7.06}}}, "ground_state": {"method": "r²SCAN", "program": "dft", "energy_above_hull_meV_per_atom": 17, "magnetic_order": "none"}, "notes_on_the_results": {"notes": ["At Zr1 and Zr2, a coarser mesh of k-points may change the gradient by up to a quarter, or by 0.04 × 10²¹ V/m² where it is small.", "The remaining notes are on the crystal's structure and ground state.", "Another structure of this formula, one from OQMD in space group Cmcm, lies 9 meV per atom below the crystal."]}, "run_times": {"this_property": ["r²SCAN single point with electric field gradients, 2 runs (6 atoms): 16 s (1,500 k-points) and 25 s (3,240 k-points) on 16 vCPUs (Intel Xeon)."]}}